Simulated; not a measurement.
{"formula": "YAu2Si2", "space_group": "I4/mmm", "property": "Bader charges", "method": {"name": "r²SCAN, with Bader's analysis of the density", "program": "our DFT code", "known_error": "In our tests on over 100 crystals, our DFT code's and VASP's mean charges of an element differed by 0.01 e in the median, and by about 0.3 e at most, in perchlorates, where our DFT code's match a calculation with all the electrons."}, "notes": ["A Bader charge is not an oxidation state: in a salt it's usually smaller, and in an alloy it also counts how the atoms share the space.", "Our own script averages the atoms' charges, and gives any maximum of the density on a bond between two like atoms of a non-metal or metalloid to those atoms.", "Electrons between the atoms, as in an electride, count as an atom's unless the density has a maximum there.", "The values leave out spin–orbit coupling."], "values": {"mean_charges_e": {"Y": 1.77, "Au": -0.96, "Si": 0.08}, "mean_basin_volumes_Å3": {"Y": 15.8, "Au": 22.0, "Si": 16.0}}, "structure": {"cell": {"a": 4.248, "c": 10.183}, "sites": [["Y", "2a", 0, 0, 0], ["Au", "4d", 0, 0.5, 0.25], ["Si", "4e", 0, 0, 0.3875]], "relaxed_in": "r²SCAN", "starting_structure": "a calculated one from the Materials Project"}, "ground_state": {"method": "r²SCAN", "program": "our DFT code", "energy_above_hull_meV_per_atom": 7, "magnetic_order": "none"}, "run_times": {"this_property": ["Our DFT code, r²SCAN single point with Bader charges (5 atoms, 972 k-points): 7 s on 4 vCPUs (AMD EPYC)."]}}